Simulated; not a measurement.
{"material": "amorphous Ho₀.₈Ta₀.₂O₁.₇ on GaN", "family": "amorphous insulators on GaN and silicon carbide", "design": {"channel": "GaN", "host": "Ho", "guest": "Ta", "share": 0.2, "nitrogen": 0}, "what": "one cell of amorphous Ho₀.₈Ta₀.₂O₁.₇", "formula": "Ho29Ta7O61", "method": "Quenched from the melt with the learned potential PET-MAD, which also gave the vibrations, and relaxed with its cell in r²SCAN (our DFT code). The gap with vibrations is from one snapshot, so its difference from the gap at rest is noisy. A gap is at Γ. It passes over one filled level for every 20 anions, and up to as many empty ones that are spread over fewer than ten atoms. The optical permittivity is from r²SCAN in VASP.", "check_against_measurements": {"summary": "Barriers for holes were compared with 18 photoemission values from three groups, mostly of simple oxides on GaN. A change of insulator within one group's values was 0.63 eV off, against 1.03 eV for predicting no change, but among the metal oxides alone it was hardly better than predicting no change. Barriers for electrons failed the same check (1.6 eV off, no better than no change), and oxynitrides, the interface's own dipole and the other properties are unchecked.", "properties": {"barrier for holes": {"bar": "missed, with an error in a change of 0.63 eV, where 0.5 was allowed and predicting no change gives 1.03", "least_change_taken_as_resolved": "0.65 eV"}}, "failed": {"barrier for electrons": "an error in a change of 1.63 eV, against a bar of 0.50 and 1.60 for predicting no change"}}, "caveats": ["The learned potential treated Ho as Y. DFT has Ho with its 4f shell in the core, so the edges leave out any 4f levels.", "The hybrid's gaps of these glasses can miss those of real films by about 2 eV either way. Silica's is 9.9 eV against a measured 8.9 (Afanas'ev and Stesmans, 2000), and MgO's barriers on GaN are 2.3 eV for holes and 0.1 for electrons, against a measured 1.2 and 2.8 (Supardan and colleagues, 2019)."], "caution": "Some of these results are doubtful; see the notes after them.", "quench_ps": 14.1, "partly_crystallised": false, "density_g_cm3": 8.71, "optical_permittivity_zz": 3.964, "gap_ev": {"r2scan": 4.216, "hse06": 5.246, "dielectric_dependent_pbe0": 6.012, "dielectric_dependent_pbe0_with_vibrations": 5.701}, "cations": {"Ho": {"anions_around": 6.897, "median_bond_angstrom": 2.303}, "Ta": {"anions_around": 5.857, "median_bond_angstrom": 1.973}}, "largest_force_left_ev_angstrom": 0.019, "structure_from_learned_potential": {"lattice_angstrom": [[11.091, 0.0, 0.0], [0.0, 11.091, 0.0], [0.0, 0.0, 11.091]], "sites_fractional": [["O", 0.4886, 0.2687, 0.9934], ["Ho", 0.3847, 0.6932, 0.4406], ["O", 0.7245, 0.1768, 0.7763], ["O", 0.901, 0.1847, 0.193], ["Ho", 0.1315, 0.5774, 0.9453], ["Ta", 0.1257, 0.7781, 0.2586], ["O", 0.0029, 0.4353, 0.906], ["Ho", 0.5317, 0.1753, 0.8122], ["O", 0.9567, 0.7001, 0.9283], ["O", 0.4969, 0.845, 0.0416], ["Ho", 0.0422, 0.1067, 0.5301], ["O", 0.055, 0.8903, 0.1295], ["O", 0.4642, 0.0559, 0.3253], ["O", 0.147, 0.9466, 0.8968], ["O", 0.3812, 0.8564, 0.8115], ["Ho", 0.3684, 0.4712, 0.1989], ["Ho", 0.8255, 0.541, 0.9145], ["Ho", 0.992, 0.3129, 0.0709], ["O", 0.6143, 0.0361, 0.9499], ["Ho", 0.2942, 0.3223, 0.6553], ["O", 0.4715, 0.3575, 0.7433], ["O", 0.648, 0.3514, 0.5113], ["Ta", 0.333, 0.6871, 0.7691], ["Ho", 0.9125, 0.2766, 0.7843], ["O", 0.8288, 0.2605, 0.9717], ["O", 0.5574, 0.9944, 0.7086], ["O", 0.4222, 0.6426, 0.2635], ["O", 0.278, 0.4266, 0.0203], ["O", 0.9672, 0.7884, 0.6034], ["Ta", 0.1732, 0.2989, 0.3514], ["Ta", 0.98, 0.0315, 0.2226], ["O", 0.5083, 0.5558, 0.5071], ["Ho", 0.576, 0.6987, 0.1494], ["O", 0.1209, 0.139, 0.197], ["O", 0.6494, 0.4552, 0.8897], ["O", 0.1427, 0.7023, 0.7794], ["O", 0.2818, 0.5164, 0.7445], ["O", 0.7065, 0.8715, 0.5097], ["O", 0.9616, 0.0654, 0.7903], ["Ta", 0.5883, 0.9454, 0.4093], ["Ho", 0.8344, 0.7265, 0.4659], ["Ho", 0.5949, 0.8483, 0.8651], ["Ho", 0.1097, 0.6595, 0.5821], ["O", 0.1018, 0.9369, 0.3448], ["O", 0.6489, 0.0988, 0.462], ["O", 0.1052, 0.2023, 0.9463], ["Ta", 0.1427, 0.0948, 0.8113], ["O", 0.0994, 0.6486, 0.1422], ["Ho", 0.6219, 0.4769, 0.6842], ["Ho", 0.272, 0.0311, 0.2778], ["O", 0.1847, 0.6891, 0.3962], ["O", 0.7978, 0.4128, 0.3458], ["O", 0.4479, 0.8774, 0.4781], ["O", 0.626, 0.8858, 0.2577], ["O", 0.4091, 0.1733, 0.5851], ["O", 0.851, 0.4779, 0.1047], ["O", 0.7394, 0.57, 0.5385], ["Ho", 0.7888, 0.2061, 0.3527], ["Ho", 0.4463, 0.4726, 0.9102], ["O", 0.9782, 0.5586, 0.4737], ["O", 0.1665, 0.004, 0.6582], ["O", 0.3127, 0.1447, 0.8237], ["Ho", 0.7467, 0.036, 0.6455], ["O", 0.2782, 0.8366, 0.2104], ["O", 0.1045, 0.4043, 0.2257], ["O", 0.2608, 0.3952, 0.4601], ["O", 0.0159, 0.2885, 0.4222], ["Ho", 0.4921, 0.2335, 0.4142], ["Ta", 0.6355, 0.5007, 0.4014], ["O", 0.5253, 0.5111, 0.0876], ["O", 0.3501, 0.0459, 0.0916], ["O", 0.7872, 0.9024, 0.8077], ["O", 0.2113, 0.1488, 0.4316], ["O", 0.5316, 0.4033, 0.3036], ["Ho", 0.9922, 0.8451, 0.7927], ["O", 0.8482, 0.9712, 0.1122], ["Ho", 0.66, 0.3507, 0.0812], ["O", 0.829, 0.4438, 0.7233], ["Ho", 0.5462, 0.0362, 0.1312], ["O", 0.9374, 0.7343, 0.2892], ["O", 0.7159, 0.7158, 0.0037], ["O", 0.2962, 0.7475, 0.6103], ["O", 0.3199, 0.27, 0.245], ["Ho", 0.3695, 0.9759, 0.6429], ["Ho", 0.9525, 0.5287, 0.2701], ["Ho", 0.8837, 0.777, 0.0933], ["Ho", 0.2929, 0.2254, 0.0339], ["O", 0.6459, 0.1963, 0.2127], ["Ho", 0.8719, 0.4053, 0.5346], ["O", 0.3151, 0.6671, 0.9458], ["O", 0.6953, 0.6354, 0.3096], ["O", 0.5019, 0.6382, 0.774], ["O", 0.8693, 0.197, 0.5802], ["Ho", 0.8042, 0.0655, 0.9391], ["O", 0.9035, 0.0404, 0.3771], ["Ho", 0.303, 0.8672, 0.0067], ["O", 0.1079, 0.2398, 0.691]]}, "structure_after_r2scan": {"lattice_angstrom": [[10.958, 0.131, -0.387], [0.131, 10.787, -0.11], [-0.387, -0.11, 11.347]], "sites_fractional": [["O", 0.4834, 0.2705, 0.988], ["Ho", 0.3761, 0.6995, 0.4249], ["O", 0.7132, 0.176, 0.7738], ["O", 0.8934, 0.2227, 0.215], ["Ho", 0.1364, 0.5758, 0.9148], ["Ta", 0.1592, 0.7379, 0.2425], ["O", 0.9961, 0.4358, 0.917], ["Ho", 0.5185, 0.171, 0.8072], ["O", 0.9569, 0.6961, 0.9034], ["O", 0.5055, 0.8337, 0.038], ["Ho", 0.0341, 0.1223, 0.5402], ["O", 0.0868, 0.9205, 0.2099], ["O", 0.4586, 0.076, 0.3159], ["O", 0.1353, 0.9404, 0.9034], ["O", 0.3706, 0.8561, 0.8112], ["Ho", 0.3832, 0.4724, 0.2018], ["Ho", 0.8207, 0.5445, 0.9226], ["Ho", 0.9951, 0.3193, 0.0746], ["O", 0.606, 0.0343, 0.948], ["Ho", 0.2807, 0.3232, 0.6625], ["O", 0.4645, 0.3579, 0.7436], ["O", 0.6201, 0.3592, 0.5203], ["Ta", 0.332, 0.6845, 0.7609], ["Ho", 0.9021, 0.2762, 0.7917], ["O", 0.833, 0.2515, 0.9722], ["O", 0.5482, 0.984, 0.7108], ["O", 0.502, 0.6232, 0.3022], ["O", 0.276, 0.4334, 0.0263], ["O", 0.9439, 0.84, 0.5925], ["Ta", 0.1661, 0.297, 0.3489], ["Ta", 0.9731, 0.064, 0.2243], ["O", 0.4978, 0.5649, 0.5171], ["Ho", 0.6086, 0.6979, 0.1531], ["O", 0.1155, 0.1628, 0.1903], ["O", 0.648, 0.4503, 0.8943], ["O", 0.1399, 0.7124, 0.7525], ["O", 0.272, 0.5088, 0.7607], ["O", 0.6792, 0.8722, 0.5158], ["O", 0.9499, 0.0638, 0.7862], ["Ta", 0.5687, 0.9554, 0.4039], ["Ho", 0.8125, 0.732, 0.4732], ["Ho", 0.5838, 0.8479, 0.86], ["Ho", 0.1019, 0.7271, 0.5579], ["O", 0.1766, 0.801, 0.4042], ["O", 0.6367, 0.1052, 0.4704], ["O", 0.1027, 0.2022, 0.9469], ["Ta", 0.1392, 0.0916, 0.8171], ["O", 0.1386, 0.7177, 0.0694], ["Ho", 0.6128, 0.4743, 0.6842], ["Ho", 0.2693, 0.0189, 0.2659], ["O", 0.2501, 0.5944, 0.293], ["O", 0.7849, 0.4076, 0.3757], ["O", 0.4237, 0.8947, 0.4608], ["O", 0.6235, 0.8904, 0.2627], ["O", 0.3916, 0.1623, 0.6001], ["O", 0.838, 0.466, 0.1053], ["O", 0.731, 0.5786, 0.5456], ["Ho", 0.7625, 0.21, 0.3592], ["Ho", 0.4466, 0.4728, 0.9144], ["O", 0.9729, 0.5915, 0.4816], ["O", 0.1578, 0.9992, 0.663], ["O", 0.3062, 0.146, 0.8326], ["Ho", 0.7403, 0.0312, 0.6457], ["O", 0.3127, 0.8224, 0.2155], ["O", 0.0783, 0.4097, 0.2416], ["O", 0.2833, 0.3614, 0.4688], ["O", 0.035, 0.3155, 0.4567], ["Ho", 0.4646, 0.2495, 0.4374], ["Ta", 0.6173, 0.5125, 0.4057], ["O", 0.5354, 0.515, 0.0918], ["O", 0.341, 0.0408, 0.0909], ["O", 0.7777, 0.895, 0.8079], ["O", 0.178, 0.125, 0.4077], ["O", 0.5392, 0.3829, 0.3079], ["Ho", 0.981, 0.8498, 0.7842], ["O", 0.876, 0.9858, 0.098], ["Ho", 0.6688, 0.3418, 0.0726], ["O", 0.8206, 0.4491, 0.7293], ["Ho", 0.5419, 0.0305, 0.1255], ["O", 0.9819, 0.6995, 0.2403], ["O", 0.7499, 0.7165, 0.0276], ["O", 0.3088, 0.7409, 0.6008], ["O", 0.3124, 0.2844, 0.2488], ["Ho", 0.3594, 0.9657, 0.636], ["Ho", 0.9116, 0.5179, 0.2809], ["Ho", 0.9305, 0.7881, 0.0724], ["Ho", 0.2937, 0.2297, 0.0322], ["O", 0.6574, 0.18, 0.1915], ["Ho", 0.8806, 0.4232, 0.5501], ["O", 0.3261, 0.6597, 0.9333], ["O", 0.7328, 0.6311, 0.3163], ["O", 0.5041, 0.6385, 0.7743], ["O", 0.858, 0.2065, 0.5781], ["Ho", 0.7944, 0.0614, 0.9294], ["O", 0.9124, 0.047, 0.3742], ["Ho", 0.3007, 0.8473, 0.01], ["O", 0.0964, 0.2413, 0.703]]}, "notes_on_the_results": {"known_limit": "Against 12 measured cases on GaN and SiC, ten of this method's conduction edges were within about 0.8 eV, as often high as low. MgO's was about 3 eV too low, and that of an oxide of Al and Ti 1.5 eV too high. So a change in the barrier for electrons between insulators was no better than predicting none. Where our DFT code holds a lanthanide's 4f shell in the core, it uses pslibrary's PAW files with an added f projector. That projector was set by agreement with VASP, so a repeat in VASP isn't wholly independent. "}, "run_times": ["r²SCAN and HSE06 on the channel's crystal in our DFT code (4 atoms): 11 s on 16 vCPUs (Intel Xeon).", "melt, quench and vibrations of the glass with PET-MAD, 6 runs (97 atoms): 1,754 to 2,064 s each on 4 vCPUs (AMD EPYC).", "r²SCAN relaxation of the glass in our DFT code, 6 runs (97 atoms): 87 to 272 s each on 16 vCPUs (AMD EPYC).", "levels of the glass in our DFT code, once with HSE06 and twice with dielectric-dependent PBE0, 6 runs (97 atoms): 202 to 281 s each on 16 vCPUs (AMD EPYC).", "melt and quench of the insulator on the channel with PET-MAD, 10 runs (285 atoms): 1,147 to 1,678 s each on 16 vCPUs (AMD EPYC).", "r²SCAN relaxation of the stack in our DFT code, 10 runs (375 atoms): 529 to 1,719 s each on 16 vCPUs (AMD EPYC, Intel Xeon)."]}